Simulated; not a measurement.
{"material": "amorphous B₅₀Si₂₉Zn₁₄P₇ oxide", "family": "silicate glasses and oxynitrides", "design": {"base": "B", "second": "Si", "second_percent": 29, "third": "Zn", "third_percent": 14, "fourth": "P", "fourth_percent": 7, "nitrogen": 0}, "nominal_atomic_percent": {"B": 18.9, "O": 62.19, "P": 2.65, "Si": 10.96, "Zn": 5.29}, "method": "The learned potential PET-MAD-S 1.6 cooled 6 melts of about 100 atoms (starting temperature 3700 to 4300 K) at 100 to 120 K/ps, with its pressure corrected to DFT's, to 45% of their starting temperature, and then to 300 K in a few ps. r²SCAN+rVV10 then relaxed each glass's atoms and volume at 0 K. Springs kept the hot anions from pairing. So fast a quench leaves more disorder than a real glass has, and the composition may really crystallise or unmix. VASP then calculated the cells in r²SCAN+rVV10 at one k-point, without spin. A cell counts as relaxed if no force is over 0.15 eV/Å. A learned potential proposes how the ions follow a strain or a field, and directions in which it slides are pinned. That can leave one cell's modulus a fifth too high. The moduli are Voigt's averages, an upper bound. Neighbours are counted within 1.32 times the cation's usual distance to its three nearest anions, and their means are over the cations. The mean bond length averages each kind of bond's median. The formation energy is from the elements' crystals and molecules, whose runs had their own cutoff and k-meshes, with no correction. The electrons' responses are plain r²SCAN's. The spectrum is of independent electrons on a finer mesh, with the empty bands raised by HSE06's shift. Tauc's line is fitted where α is 30,000 to 200,000 per cm, and no gap is given where it ends well below the cells' lowest transitions. The index is at 633 nm, from ε∞ in a finite field, with that spectrum's dispersion.", "check_against_measurements": {"summary": "Against measurements on dense films and bulk glasses of oxides and oxynitrides, this method's mean error, and its root-mean-square error in a change, were: density 1% low and 5% (45 cases); Young's modulus 18% low and 21% (29 cases); index 1% high and 3% (34 cases); dielectric constant κ 3% low and 37% (76 cases); Tauc gap 13% low and 23% (31 cases, and 1 with no value). Over amorphous materials of all sorts, they were 1% high and 2% for 50 bond lengths, and 1% high and 13% for 53 coordination numbers. No formation energy or thermal conductivity was compared.", "properties": {"density": {"bar": "met", "least_change_taken_as_resolved": "12%"}, "Young's modulus": {"bar": "missed, with an error in a change of 21% (23% among films), against a bar of 11% and 64% for predicting no change", "least_change_taken_as_resolved": "26%"}, "refractive index": {"bar": "missed, with an error in a change of 4.1% among films, against a bar of 3.5% and 19% for predicting no change", "least_change_taken_as_resolved": "7%"}, "dielectric constant κ": {"bar": "missed, with an error in a change of 37% (45% among films), against a bar of 15% and 90% for predicting no change", "least_change_taken_as_resolved": "57%"}, "Tauc gap": {"bar": "missed, with an error in a change of 23%, against a bar of 9% and 39% for predicting no change", "least_change_taken_as_resolved": "26%"}, "mean bond length": {"bar": "missed, with an error in a change of 2.7% among films, against a bar of 2% and 22% for predicting no change", "least_change_taken_as_resolved": "4%"}, "mean coordination number": {"bar": "missed, with an error in a change of 13% (15% among films), against a bar of 10% and 69% for predicting no change", "least_change_taken_as_resolved": "17%"}}}, "density_g_per_cm3": {"mean": 2.408, "standard_error": 0.018, "cells": 6}, "youngs_modulus_gpa": {"mean": 43.842, "standard_error": 3.435, "cells": 4}, "refractive_index": {"mean": 1.51, "standard_error": 0.004, "cells": 4}, "static_dielectric_constant": {"mean": 4.41, "standard_error": 0.128, "cells": 4}, "tauc_gap_ev": {"mean": 6.23, "standard_error": 0.139, "cells": 4}, "mean_coordination": {"mean": 3.522, "standard_error": 0.012, "cells": 6}, "mean_bond_length_angstrom": {"mean": 1.558, "standard_error": 0.002, "cells": 6}, "formation_energy_ev_per_atom": {"mean": -2.532, "standard_error": 0.007, "cells": 6}, "reuss_lower_bound_on_youngs_modulus_gpa": 35.052, "neighbours": {"B": {"O": {"number": 3.07, "median_distance_angstrom": 1.373}}, "O": {"B": {"number": 0.933, "median_distance_angstrom": 1.373}, "P": {"number": 0.171, "median_distance_angstrom": 1.535}, "Si": {"number": 0.704, "median_distance_angstrom": 1.619}, "Zn": {"number": 0.333, "median_distance_angstrom": 1.96}}, "P": {"O": {"number": 4.0, "median_distance_angstrom": 1.535}}, "Si": {"O": {"number": 4.0, "median_distance_angstrom": 1.619}}, "Zn": {"O": {"number": 3.906, "median_distance_angstrom": 1.96}}}, "spectrum": {"note": "Near and below the gap it includes the defect states that so fast a quench leaves.", "photon_energy_ev": [5.2, 5.7, 6.2, 6.7, 7.2, 7.7, 8.2, 8.7, 9.2], "epsilon_2": [0.0, 0.006, 0.024, 0.077, 0.134, 0.245, 0.358, 0.531, 0.802]}, "notes_on_the_results": {"remarks": ["Cell 3 gave no elastic constants. They came out unstable, which this method's noise can cause.", "Cell 6 gave no elastic constants. They came out unstable, which this method's noise can cause.", "HSE06's highest filled and lowest empty levels at Γ, which may be a defect's, lie 5.52, 6.06, 5.61, 5.62 eV apart in the cells. It puts the six levels on each side of the gap 1.24 eV further apart, on average, than r²SCAN does.", "Tauc's line is fitted to the cells' mean r²SCAN spectrum of independent electrons, raised by that much, where α is 30,000 to 200,000 cm⁻¹. α first reaches 10,000 cm⁻¹ at 6.45 eV and 100,000 cm⁻¹ at 8.50 eV.", "The cells' own indices are 1.515, 1.515, 1.511, 1.498, and those cells' mean density is 2.397 g/cm³."]}, "run_times": ["melt and quench on the learned potential PET-MAD-S 1.6 (with VASP's single points, to correct its pressure), 6 runs (97 to 102 atoms): 6,932 to 7,631 s each on 4 vCPUs (AMD EPYC).", "r²SCAN+rVV10 relaxation in VASP, 6 runs (97 to 102 atoms): 657 to 2,214 s each on 16 vCPUs (AMD EPYC, Intel Xeon).", "r²SCAN response to a field in VASP, 4 runs (101 to 102 atoms): 1,015 to 1,753 s each on 16 vCPUs (AMD EPYC, Intel Xeon).", "r²SCAN response to a field in VASP (again, by damped steps, as the Born charges had missed their sum rule), 3 runs (101 to 102 atoms): 1,061 to 2,801 s each on 16 vCPUs (AMD EPYC, Intel Xeon).", "r²SCAN+rVV10 force constants in VASP, 4 runs (101 to 102 atoms): 840 to 1,342 s each on 16 vCPUs (AMD EPYC, Intel Xeon).", "r²SCAN+rVV10 elastic constants in VASP, 4 runs (97 to 101 atoms): 1,995 to 2,728 s each on 16 vCPUs (AMD EPYC, Intel Xeon).", "HSE06 levels in VASP, 4 runs (101 to 102 atoms): 131 to 388 s each on 16 vCPUs (AMD EPYC, Intel Xeon).", "r²SCAN optical spectrum in VASP, 4 runs (101 to 102 atoms): 517 to 909 s each on 16 vCPUs (AMD EPYC, Intel Xeon).", "r²SCAN+rVV10 elastic constants in VASP, with no result, 2 runs: 2,235 to 2,305 s each on 16 vCPUs (AMD EPYC)."]}